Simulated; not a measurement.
{"formula": "YCo5P2", "space_group": "Immm", "property": "magnetic moments under pressure", "method": {"name": "r²SCAN, from cells of slightly less and more volume with the shape and atoms relaxed, at 0 K", "program": "dft", "known_error": "In our tests of r²SCAN on three strongly magnetic metals, the net moment's fall with pressure was within 12% of the measured one in two of them, but three times too small in YFe₂, and in 29 crystals whose d ln m/d ln V was 1 or more, another meta-GGA found no magnetic order in half, and typically differed by a factor of two in the rest."}, "notes": ["The remaining notes are on the crystal's structure and ground state.", "r²SCAN puts the magnetic metals Cr, Fe and Co too low in energy beside many of their compounds, so one that has been made can seem unstable, most of all where that element is among its competing phases.", "r²SCAN can give a metal moments that are too large, or that the real one lacks, and can choose the wrong order."], "structure": {"cell": {"a": 3.626, "b": 6.342, "c": 8.689}, "sites": [["Y", "2a", 0, 0, 0], ["Co", "2d", 0.5, 0, 0.5], ["Co", "8l", 0, 0.1888, 0.3521], ["P", "4j", 0.5, 0, 0.2553]], "relaxed_in": "r²SCAN", "starting_structure": "a calculated one from the Alexandria database"}, "values": {"log_moment_slope_with_log_volume": 3.48, "hydrostatic_bulk_modulus_GPa": 169}, "ground_state": {"method": "r²SCAN", "program": "dft", "energy_above_hull_meV_per_atom": 134, "magnetic_order": "antiferromagnetic"}, "notes_on_the_results": {"notes": ["With 2% less and more volume (steps of 0.02 in ln V), and the shape and atoms relaxed, in the same magnetic order, the pressure changes by +3.55 and −3.22 GPa, which is a bulk modulus of 169 GPa. Each 1% of volume changes a by 0.45%, b by 0.26% and c by 0.29%.", "The integral of the spin density's size, which is 0.60 μB per atom, changes by −7.13% when squeezed and by +6.77% when stretched, so d ln m/d ln V is 3.48."]}, "run_times": {"this_property": ["r²SCAN relaxation in a fixed cell, 7 runs (16 atoms, 504 k-points, spin-polarised): from 80 s (1 step) to 2.7 min (3 steps) on 16 vCPUs (Intel Xeon), summing to 14 min."]}}